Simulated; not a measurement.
{"formula": "K3UCl6", "space_group": "P2_1/c", "property": "orbital make-up of the electronic states", "method": {"name": "r²SCAN+U (U = 1 eV on uranium), with Löwdin's projections of the states", "program": "dft", "known_error": "We haven't tested it with a U on an f shell, and without a U another choice of orbitals often changes a share by 10 to 60% of itself, and typically moves a centre by 0.1 eV, or by 0.3 for an early metal's d and 0.7 for a metal's p."}, "notes": ["The DFT code projects the states on free atoms' orbitals, made orthogonal by Löwdin's method, and our own script averages over energy, so counts and shares are approximate.", "A shell's centre is the mean energy of the middle 80% of its filled states, over all its element's atoms, and its marks are the means around their 10% and 90% points. Its count includes its share of the bonds, so a formally empty shell has one too.", "Energies are from the valence-band top, and states are counted down to −12 eV, or −17 for K 3p, U 6d and Cl 3p. A shell may have gaps between its marks, so its centre is a mean and needn't be a level. Weight in a distant band can pull a mark far out, and the centre too.", "The U lowers the filled states of the shell that it acts on and raises the empty ones, so these figures depend on its size.", "In reality the 5f states of U are much changed by spin–orbit coupling and by correlation, which are left out, so their figures are only a rough guide.", "The shares of the highest filled and the lowest empty state are means over any states that are degenerate with them. Those within 0.3 eV can differ, since a flatter band nearby can outweigh that state.", "The rest of the states lies in shells that aren't named, such as most elements' outer s, or in no orbital, as between the atoms. Most metals' empty p shells aren't projected on, so their neighbours' counts and shares take in part of that weight.", "The d shell of U is wide enough to take in part of the neighbours' states, so its weight in the filled states can be too high.", "The remaining notes are on the crystal's structure and ground state.", "The ground state's moments on uranium are the spins alone, without the orbital moments that spin–orbit coupling brings. The real moments on uranium, and their order, may be quite different, or they may vanish.", "In our tests on UO₂, CeO₂ and CeF₃, the gap in r²SCAN+U was about 1 to 3 eV too narrow (against the measured gaps in Chen and Kaltsoyannis, J. Phys. Chem. C 126, 11426, 2022; Lukens et al., Chemical Science, 2023; and Itoh et al., Journal of Luminescence, 2009).", "With spin–orbit coupling a gap in r²SCAN+U is usually too narrow, so it needn't be nearer the real one than the gap without.", "r²SCAN+U can choose the wrong magnetic order, or give one to a crystal that really has none."], "caution": "The crystal's structure or ground state is in some doubt; see the notes after the results.", "structure": {"cell": {"a": 7.494, "b": 8.048, "c": 12.875, "beta": 123.13}, "sites": [["K", "2a", 0, 0, 0], ["K", "4e", 0.2096, 0.0772, 0.7395], ["U", "2d", 0.5, 0, 0.5], ["Cl", "4e", 0.1424, 0.1795, 0.4416], ["Cl", "4e", 0.2464, 0.7161, 0.4173], ["Cl", "4e", 0.4035, 0.0665, 0.2632]], "relaxed_in": "r²SCAN+U (U = 1 eV on uranium)", "starting_structure": "a calculated one from the Alexandria database"}, "values": {"filled_shells": {"K 3p": {"electrons_per_atom": 6.0, "centre_eV": -14.33, "lower_mark_eV": -14.4, "upper_mark_eV": -14.1}, "U 6d": {"electrons_per_atom": 1.7, "centre_eV": null, "lower_mark_eV": null, "upper_mark_eV": -4.2}, "U 5f": {"electrons_per_atom": 3.2, "centre_eV": -0.08, "lower_mark_eV": -2.2, "upper_mark_eV": 0.0}, "Cl 3p": {"electrons_per_atom": 5.6, "centre_eV": -4.05, "lower_mark_eV": -4.8, "upper_mark_eV": -3.5}}, "shares_within_0.3_eV_of_the_valence_band_top_percent": {"U 5f": 96, "Cl 3p": 4, "the rest": 1}, "shares_within_0.3_eV_of_the_conduction_band_bottom_percent": {"U 5f": 59, "U 6d": 27, "Cl 3p": 6, "the rest": 8}, "shares_of_the_highest_filled_state_percent": {"U 5f": 95, "Cl 3p": 4}, "shares_of_the_lowest_empty_state_percent": {"U 5f": 89, "Cl 3p": 3, "the rest": 8}, "other_spins_edge_below_the_valence_band_top_eV": 3.38, "other_spins_edge_above_the_conduction_band_bottom_eV": 0.09, "top_and_bottom_have_opposite_spins": false}, "ground_state": {"method": "r²SCAN+U", "program": "dft", "energy_above_hull_meV_per_atom": 25, "magnetic_order": "ferromagnetic", "kind_of_order_is_decided_in_this_method": false}, "notes_on_the_results": {"notes": ["Part of U 6d lies far down, among the s bands, which pull its lower mark down to −16.3 eV, and can pull its centre too, which comes out at −6.66 eV, so neither is given as a value.", "The highest energy at which K 3p holds most of the states is −14.10 eV, and the next band begins 8.90 eV above that.", "The remaining notes are on the crystal's structure and ground state.", "The magnetic order is undecided, since the lowest states are too close to rank with confidence. The spins lie 7.5 Å or more apart and hardly couple, so they would be paramagnetic at all but the lowest temperatures.", "The electrons with a U may settle in several states, and this is the lowest that a search found in this cell."]}, "run_times": {"this_property": ["r²SCAN+U single point with density of states (20 atoms, 36 k-points, 336-point k-mesh for the density of states, spin-polarised): 2.6 min on 16 vCPUs (Intel Xeon)."]}}